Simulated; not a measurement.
{"formula": "LaCm3O4Cl4", "space_group": "Amm2", "property": "electric field gradients and quadrupole couplings", "method": {"name": "r²SCAN", "program": "dft", "known_error": "In our tests on 74 crystals, none a known magnet or with a U, 83 quadrupole couplings lay typically 10% from the measured ones, but small ones can be far off, and in four salts with nearly degenerate d orbitals Fe's Mössbauer splittings were mostly 1.6 to 3 times too large."}, "notes": ["The gradients are for atoms at rest. Vzz is the tensor's principal value of largest size. A coupling is the size of eQVzz/h, for the isotope's tabulated quadrupole moment Q (Stone, IAEA, INDC(NDS)-0833, 2021). A site's number counts its element's sites in the structure's order.", "Spin–orbit coupling is left out, which can move the gradients at and beside Cm. In our tests it moved some heavy elements' by next to nothing, and Bi's in Bi₂Se₃ by over half.", "The gradients are those of the magnetic state, whose order, uneven filling of the orbitals or slight distortion can give a site a gradient or an asymmetry that the structure's symmetry forbids. Where it makes a site's atoms differ, the largest is given. An NQR line leaves out the hyperfine field of that order, which would split it.", "The remaining notes are on the crystal's structure and ground state.", "Nearly all the compounds of Cm from which the hull is built are copies of like elements' compounds, so a missing competing phase is likelier than usual.", "The gap in r²SCAN is typically 20 to 30% too narrow, by our tests.", "With spin–orbit coupling a gap in r²SCAN is usually too narrow, so it needn't be nearer the real one than the gap without.", "r²SCAN can choose the wrong magnetic order, or give one to a crystal that really has none."], "caution": "Some of these results are doubtful; see the notes after them.", "values": {"sites": {"La": {"Vzz_1e21_V_per_m2": 3.12, "asymmetry": 0.09, "isotope": "139La", "quadrupole_coupling_size_MHz": 15.5, "highest_NQR_line_MHz": 3.32}, "Cm1": {"Vzz_1e21_V_per_m2": null}, "Cm2": {"Vzz_1e21_V_per_m2": null}, "O1": {"Vzz_1e21_V_per_m2": 0.124, "asymmetry": 0.15, "isotope": "17O", "quadrupole_coupling_size_MHz": 0.077, "highest_NQR_line_MHz": 0.023}, "O2": {"Vzz_1e21_V_per_m2": -0.99, "asymmetry": 0.75, "isotope": "17O", "quadrupole_coupling_size_MHz": 0.615, "highest_NQR_line_MHz": 0.17}, "O3": {"Vzz_1e21_V_per_m2": -0.65, "asymmetry": 0.54, "isotope": "17O", "quadrupole_coupling_size_MHz": 0.399, "highest_NQR_line_MHz": 0.114}, "Cl1": {"Vzz_1e21_V_per_m2": -1.27, "asymmetry": 0.3, "Vzz_axis": "along c (towards a neighbouring La)", "isotope": "35Cl", "quadrupole_coupling_size_MHz": 2.51, "highest_NQR_line_MHz": 1.27}, "Cl2": {"Vzz_1e21_V_per_m2": -0.69, "asymmetry": 0.4, "Vzz_axis": "along c (towards a neighbouring Cm)", "isotope": "35Cl", "quadrupole_coupling_size_MHz": 1.36, "highest_NQR_line_MHz": 0.7}, "Cl3": {"Vzz_1e21_V_per_m2": -0.39, "asymmetry": 0.51, "Vzz_axis": "towards a neighbouring O", "isotope": "35Cl", "quadrupole_coupling_size_MHz": 0.762, "highest_NQR_line_MHz": 0.397}}}, "structure": {"cell": {"a": 4.023, "b": 8.037, "c": 13.722}, "sites": [["La", "2a", 0, 0, 0], ["Cm", "2a", 0, 0, 0.4953], ["Cm", "4e", 0.5, 0.2501, 0.8231], ["O", "2b", 0.5, 0, 0.4096], ["O", "2b", 0.5, 0, 0.9084], ["O", "4d", 0, 0.2466, 0.4089], ["Cl", "2a", 0, 0, 0.2267], ["Cl", "2a", 0, 0, 0.7259], ["Cl", "4e", 0.5, 0.2458, 0.5958]], "relaxed_in": "r²SCAN", "starting_structure": "a guess, made by putting other elements into another crystal's structure, with its cell estimated from like compounds, by learned potentials and a fit to DFT's volumes"}, "ground_state": {"method": "r²SCAN", "program": "dft", "energy_above_hull_meV_per_atom": 4, "magnetic_order": "antiferromagnetic"}, "notes_on_the_results": {"notes": ["In 10²¹ V/m², Vzz comes out as +25.1 (asymmetry 0.08) at Cm1 and +25.4 (asymmetry 0.00) at Cm2. That isn't given as a value, since the f shell may be partly filled, and this calculation can't be relied on for which of its orbitals are filled.", "By Löwdin's projections, Cl1's p orbital along the axis of Vzz holds 1.82 electrons, and the two across it 1.82 each on average; Cl2's p orbital along the axis of Vzz holds 1.82 electrons, and the two across it 1.82 each on average; Cl3's p orbital along the axis of Vzz holds 1.82 electrons, and the two across it 1.82 each on average. These counts move charge from anions to cations, so they compare only between sites with like neighbours, and to about 0.03 electron. In our tests an imbalance of under 0.2 electron followed the gradient poorly."]}, "run_times": {"this_property": ["r²SCAN single point with electric field gradients (24 atoms, 144 k-points, spin-polarised): 2.3 min on 16 vCPUs (Intel Xeon).", "r²SCAN single point (24 atoms, 144 k-points, spin-polarised): 2.3 min on 16 vCPUs (Intel Xeon).", "Together these used 74 vCPU-minutes."]}}